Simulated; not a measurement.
{"formula": "La2Rh4Sb3As", "space_group": "P-4m2", "property": "magnetic ground state among collinear orders", "method": {"name": "r²SCAN", "program": "dft", "known_error": "On metals with no moment on V to Ni or in an f shell in our tests, it told rightly whether a magnet has a net moment or is an antiferromagnet in 4 of 7, gave moments to 7 of 18 that have no magnetic order, and made weak magnets' moments several times too large. Its competing phases and elements may have used any of our builds. Put on one zero, their energies agreed within 0.13 meV per atom in nine of ten, but about one magnetic run in fifty ended in another state."}, "notes": ["The moments are spins alone, and a site's is that within a sphere whose radius is about 0.4 of its atom's shortest bond.", "A label such as Rh1 counts that element's sites, in the structure's order.", "The values with spin–orbit coupling rest on a further run, with no atom moved and the spins started along c. All the others leave it out.", "The magnetic orders were compared without spin–orbit coupling, which is strong on Rh, and can change which is lowest."], "caution": "Some of these results are doubtful; see the notes after them.", "values": {"magnetic_order": "antiferromagnetic", "kind_of_order_is_decided_in_this_method": false, "net_moment_μB_per_formula_unit": 0.0, "site_moments_μB": {"Rh1": [0.36, -0.36], "Rh2": [0.36, -0.36]}, "with_spin_orbit": {"sizes_of_spin_moments_μB": {"Rh": {"from": 0.0, "to": 0.31}}}, "without_it_on_the_same_k_points": {"sizes_of_spin_moments_μB": {"Rh": {"from": 0.0, "to": 0.33}}}, "list_of_orders": [{"order": "parallel spins", "energy_meV_per_magnetic_atom": 0}, {"order": "the ground state's order (spins opposed in none of the Rh1–Rh2 pairs at 3.19 Å and all of the Rh1–Rh1 pairs at 10.34 Å)", "energy_meV_per_magnetic_atom": 0.6}, {"order": "spins opposed in half of the Rh1–Rh2 pairs at 3.19 Å and none of the Rh1–Rh1 pairs at 10.34 Å (0.2 μB on Rh)", "energy_meV_per_magnetic_atom": 9.4}]}, "structure": {"cell": {"a": 4.523, "c": 10.303}, "sites": [["La", "2g", 0, 0.5, 0.2572], ["Rh", "1a", 0, 0, 0], ["Rh", "1b", 0.5, 0.5, 0], ["Rh", "2g", 0, 0.5, 0.6132], ["Sb", "1c", 0.5, 0.5, 0.5], ["Sb", "2g", 0, 0.5, 0.8657], ["As", "1d", 0, 0, 0.5]], "relaxed_in": "r²SCAN", "starting_structure": "a calculated one from the Alexandria database"}, "ground_state": {"method": "r²SCAN", "program": "dft", "energy_above_hull_meV_per_atom": 25}, "notes_on_the_results": {"notes": ["By their coarse meshes of k-points, the list's energies can be several meV off.", "The magnetic order is undecided, since the lowest states are too close to rank with confidence. One of them has a net moment of 0.8 μB per formula unit, and the values are for another. Spins are parallel out to 10.11 Å, and opposed in all of the Rh1–Rh1 pairs at 10.30 Å and in all of the Rh2–Rh2 pairs at 10.30 Å. The spins form alternating (001) layers, 10.3 Å apart. DFT often gives a metal weak moments that the real one lacks, so this one's may not be real.", "This is the lowest state found from 11 collinear starts. The list's distances and energies, per magnetic atom, are from rougher runs with fewer k-points, on the structure relaxed from parallel spins. With the two compared states relaxed and with the full k-points, this state lies 0.6 meV per magnetic atom below parallel spins. The list leaves out further states, from +9.4 up. The atoms that count as magnetic here are half of the Rh."]}}